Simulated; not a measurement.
{"film": "amorphous InGaZnO₄ of low density (4.75 g/cm³)", "defect": "one H in an oxygen vacancy", "method": "Plane-wave PAW DFT in VASP 6.6.1, with the potentials In_d, Ga_d_GW, Zn, O and H, at 450 eV, in a periodic amorphous cell of about 72 metal atoms, made self-consistent at the one k-point (¼, ¼, ¼). Each run begins with a rough one in PBEsol, which in a charged cell gives a BRMIX warning, as it starts from neutral atoms. Every run is a single point at a structure that r²SCAN relaxed in our DFT code, in a cell that a learned potential had quenched. A defect's structure is a minimum from a search about one site. It needn't be the lowest there, nor its charge the stable one. The cell has one defect for about 100 O, and a uniform background cancels any charge. Its O are matched to the perfect film's by the least movement, which also names any vacant site, and a distance from the defect is from the nearest of that site and its H. r²SCAN and LAK are meta-GGAs, and HSE06 is a screened hybrid. A hyperfine coupling, as ESR or ENDOR sees it, is between the cell's one unpaired electron and a nucleus, with the atoms at rest, scalar relativity and no spin–orbit coupling. It has an isotropic (Fermi contact) part and a dipolar one, and its principal values include both. The core's polarisation is included for O, and left out for the metals. The nuclear g-factors are 5.586 for ¹H, −0.758 for ¹⁷O, 1.231 for ¹¹⁵In, 1.344 for ⁶⁹Ga and 0.350 for ⁶⁷Zn, from PySCF's table. An atom's spin is that within its own sphere, so the atoms' spins add up to less than one, and H's small sphere holds only about 37% of a neutral H atom's. The spread is the share of the atoms over which the spin lies, by the participation ratio of their spins' sizes. The pattern's standard deviation is that in field of all the ESR lines together, resolved splittings included, from the couplings of all the cell's In, Ga and H, taken as those isotopes, over all directions, at a g of 2 and in a much greater field. It isn't one line's width, and where one nucleus gives most of it, ESR may see separate lines. In, Ga and Zn count as bonded to O within 2.65, 2.35 and 2.5 Å, and to H within 2.45, 2.2 and 2.25, and H to O within 1.3.", "film's_making": "The film is modelled by 8 cubic, periodic and stoichiometric cells of 168 atoms, with no surface and no hydrogen of their own. A learned potential cooled each from a melt, at 10 K/ps from 1,900 to 700 K, in a swollen box that it then released, which left it less dense, with wider voids. r²SCAN relaxed the cells to zero pressure, though a cube keeps a shear stress of about 1 GPa, and aged them: it put a vacancy (neutral, and +2) or a proton at each O, or a hydride beside each metal atom, relaxed, undid that and relaxed again, and kept any form that was over 0.04 eV lower with no O–O or metal–metal bond. A wider search can still find lower ones. A sputtered or ALD film isn't made so, and its structure may differ.", "known_errors": "Such a form is almost never the stable one, and many sites have none. Of about 2,100, 99% lay over the mean of the two neighbouring charges in HSE06, and a neutral H atom by 1.7 to 3.2 eV. In eight small radicals in r²SCAN, each element's largest principal values were on average within 3% of those of PySCF with all electrons. In another, whose spin lies in a p orbital of O, r²SCAN's isotropic part there was 50% too large, and HSE06's 4%. At a Zn with spin in its d shell, the core's term that is left out can exceed the isotropic coupling. In six defects' cells in r²SCAN, four k-points moved the largest isotropic coupling by at most 3%, though in three the gap closed, so a larger cell, which wasn't tried, might not hold the electron so. LAK's and HSE06's values are at r²SCAN's structure, and would differ at their own. No second code has repeated a film.", "lab_check": "Against the largest principal values at ten nuclei, of interstitial Zn in ZnSe, H in CaF₂, muonium in MgO and the radicals ZnH, GaO and InO, HSE06's median miss was 5%, with eight within 30%, which passes our bars of 15% and three quarters. r²SCAN's was 5%, and LAK's 6%. But the only Ga and In among them, in GaO and InO, were 46 and 68% too small in HSE06, 30 and 44% in r²SCAN, and 10 and 12% in LAK. We found no measured coupling of a vacancy, or in a film.", "series": "Hyperfine couplings: single H atoms in oxygen vacancies in amorphous InGaZnO₄ of low density (4.75 g/cm³)", "cell": {"name": "cell 8, site 99", "atoms_with_no_defect": "In24 Ga24 Zn24 O96", "side_Å": 13.98, "film's_density_g/cm³": 4.75}, "charge": "0", "hydrogen_is": "H on metal", "metals_about_the_vacant_site_in_the_perfect_film": "In2GaZn", "atoms_within_4_Å_of_the_defect_or_described_below,_by_their_numbers_in_this_cell,_xyz_in_Å": "the vacant site: -0.54 0.08 -0.10; H 167: 0.00 0.00 0.00; In 16: 0.18 1.65 0.69; In 6: 1.13 -1.22 -1.38; Zn 50: -1.58 -0.30 -2.46; O 131: -1.00 -1.97 -1.76; O 165: 2.73 -0.07 -0.63; O 78: -1.93 2.33 0.87; O 166: -3.26 0.05 -0.85; Ga 42: -3.16 0.92 0.84; O 132: 0.43 0.13 -2.90; O 147: -0.20 2.86 -1.10; O 144: 1.64 -2.55 0.18; O 84: -0.01 1.43 2.75; O 160: -2.91 -0.28 2.23; O 85: 2.18 2.42 0.80; Zn 57: 0.63 2.08 -2.65; O 125: -1.27 -3.30 1.01; Ga 33: 3.13 1.74 -0.59; O 127: -0.42 -1.76 3.16; Ga 47: -1.84 -3.34 -0.70; Zn 61: -2.17 -2.22 2.32; Ga 28: -1.80 3.59 -0.49; Ga 38: -0.21 -0.06 3.78; In 5: 3.40 -1.56 0.71; O 77: -2.44 1.05 -3.42; In 18: -4.99 -1.32 -1.02; In 20: -1.79 2.43 -4.82; In 9: -4.05 1.65 -2.19", "about_this_form": ["In r²SCAN this form's highest filled level lies over the conduction edge or within 0.3 eV of it, so in a larger cell the band may take its electrons.", "The perfect film here is a lower form of the cell, to which the search for this defect led."], "electrons": "one more than O²⁻, OH⁻, H⁻ and H₂ need", "spin's_spread": {"r²SCAN": 0.035, "LAK": 0.036, "HSE06": 0.028}, "atom_with_the_most_spin_in_its_sphere": {"r²SCAN": "Ga 42", "LAK": "Ga 42", "HSE06": "Ga 42"}, "nuclei,_which_are_any_H_and_the_atoms_with_the_most_spin_or_contact_density": [{"nucleus": "¹H of atom 167", "neighbours_(and_how_many_O_each_metal_has)": "In at 1.79 Å (4 O), In at 2.16 Å (5 O); nearest O at 2.80 and 2.82 Å", "spin_in_s,_p_and_d": {"r²SCAN": "0.004 0.000 0.000", "LAK": "0.003 0.000 0.000", "HSE06": "0.003 0.000 0.000"}, "isotropic_coupling_MHz": {"r²SCAN": 14.1, "LAK": 12.8, "HSE06": 10.5}, "principal_values_MHz": {"r²SCAN": [13.3, 13.6, 15.3], "LAK": [12.1, 12.3, 14.0], "HSE06": [9.7, 9.9, 11.9]}}, {"nucleus": "⁶⁹Ga of atom 42", "neighbours": "O at 1.85, 1.87 and 1.90 Å; nearest metal Ga at 3.23 Å", "from_the_defect_Å": 2.91, "in_the_perfect_film": "O at 1.83, 1.87, 1.88 and 1.88 Å; nearest metal In at 2.92 Å", "moved_from_there_Å": 1.01, "spin_in_s,_p_and_d": {"r²SCAN": "0.127 0.079 0.005", "LAK": "0.129 0.075 0.003", "HSE06": "0.139 0.081 0.009"}, "isotropic_coupling_MHz": {"r²SCAN": 2530, "LAK": 2609, "HSE06": 2742}, "principal_values_MHz": {"r²SCAN": [2477, 2478, 2636], "LAK": [2553, 2554, 2721], "HSE06": [2685, 2686, 2854]}}, {"nucleus": "¹⁷O of atom 166", "neighbours_(and_how_many_O_each_metal_has)": "Ga at 1.90 Å (3 O), In at 2.21 Å (6 O), In at 2.23 Å (5 O), Zn at 2.35 Å (4 O)", "from_the_defect_Å": 2.82, "in_the_perfect_film": "Ga at 1.87 Å (4 O), In at 2.19 Å (6 O), In at 2.21 Å (5 O), Zn at 2.26 Å (5 O)", "moved_from_there_Å": 0.07, "spin_in_s,_p_and_d": {"r²SCAN": "0.011 0.056 0.000", "LAK": "0.010 0.060 0.000", "HSE06": "0.013 0.056 0.000"}, "isotropic_coupling_MHz": {"r²SCAN": -102, "LAK": -99, "HSE06": -117}, "principal_values_MHz": {"r²SCAN": [-91, -91, -125], "LAK": [-88, -89, -121], "HSE06": [-105, -105, -142]}}, {"nucleus": "¹⁷O of atom 160", "neighbours_(and_how_many_O_each_metal_has)": "Ga at 1.85 Å (3 O), Ga at 1.90 Å (4 O), Zn at 2.07 Å (4 O)", "from_the_defect_Å": 3.34, "in_the_perfect_film": "Ga at 1.83 Å (4 O), Ga at 1.90 Å (4 O), Zn at 2.07 Å (4 O)", "moved_from_there_Å": 0.14, "spin_in_s,_p_and_d": {"r²SCAN": "0.010 0.045 0.000", "LAK": "0.010 0.050 0.000", "HSE06": "0.011 0.044 0.000"}, "isotropic_coupling_MHz": {"r²SCAN": -91, "LAK": -90, "HSE06": -98}, "principal_values_MHz": {"r²SCAN": [-81, -82, -109], "LAK": [-81, -81, -108], "HSE06": [-88, -89, -118]}}, {"nucleus": "¹¹⁵In of atom 18", "neighbours": "O at 2.09, 2.19, 2.21, 2.32, 2.34 and 2.37 Å; nearest metal Ga at 3.02 Å", "from_the_defect_Å": 4.75, "in_the_perfect_film": "O at 2.09, 2.18, 2.19, 2.33, 2.35 and 2.36 Å; nearest metal Ga at 3.01 Å", "moved_from_there_Å": 0.04, "spin_in_s,_p_and_d": {"r²SCAN": "0.006 0.001 0.000", "LAK": "0.006 0.000 -0.001", "HSE06": "0.008 0.001 0.000"}, "isotropic_coupling_MHz": {"r²SCAN": 203, "LAK": 164, "HSE06": 217}, "principal_values_MHz": {"r²SCAN": [202, 202, 205], "LAK": [163, 164, 166], "HSE06": [215, 215, 220]}}, {"nucleus": "¹¹⁵In of atom 20", "neighbours": "O at 2.03, 2.08, 2.09 and 2.13 Å; nearest metal Zn at 3.26 Å", "from_the_defect_Å": 5.42, "in_the_perfect_film": "O at 2.02, 2.07, 2.10 and 2.13 Å; nearest metal Zn at 3.26 Å", "moved_from_there_Å": 0.03, "spin_in_s,_p_and_d": {"r²SCAN": "0.006 0.001 0.000", "LAK": "0.005 0.001 0.000", "HSE06": "0.004 0.001 0.000"}, "isotropic_coupling_MHz": {"r²SCAN": 176, "LAK": 134, "HSE06": 125}, "principal_values_MHz": {"r²SCAN": [175, 175, 177], "LAK": [133, 134, 135], "HSE06": [124, 125, 126]}}, {"nucleus": "¹¹⁵In of atom 9", "neighbours": "O at 2.05, 2.11, 2.13, 2.14 and 2.23 Å; nearest metal Zn at 2.94 Å", "from_the_defect_Å": 4.37, "in_the_perfect_film": "O at 2.04, 2.11, 2.13, 2.14 and 2.21 Å; nearest metal Zn at 2.93 Å", "moved_from_there_Å": 0.03, "spin_in_s,_p_and_d": {"r²SCAN": "0.005 -0.001 0.000", "LAK": "0.004 -0.002 0.000", "HSE06": "0.005 0.000 0.000"}, "isotropic_coupling_MHz": {"r²SCAN": 146, "LAK": 114, "HSE06": 152}, "principal_values_MHz": {"r²SCAN": [145, 146, 148], "LAK": [113, 114, 115], "HSE06": [150, 151, 154]}}], "ESR_pattern's_standard_deviation_mT": {"whole": {"r²SCAN": 107.8, "LAK": 108.5, "HSE06": 114.7}, "without_the_nucleus_that_adds_most": {"r²SCAN": 37.3, "LAK": 29.9, "HSE06": 33.9}}, "run_times": ["r²SCAN single point with spin, and hyperfine couplings, in VASP (168 atoms): 2,354 s on 16 vCPUs (Intel Xeon).", "LAK single point with spin, and hyperfine couplings, in VASP (168 atoms): 3,912 s on 16 vCPUs (AMD EPYC).", "HSE06 single point with spin, and hyperfine couplings, in VASP (168 atoms): 4,856 s on 32 vCPUs (AMD EPYC)."]}